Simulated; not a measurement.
{"material": "amorphous SiO₂/largely crystalline HfO₂ with an oxide layer of 75% Be and 25% Ta", "family": "dipole layers between amorphous silica and largely crystalline hafnia", "design": {"dopant": "Be", "codopant": "Ta", "share": 25}, "added_cations_1e14_per_cm2": {"Be": 5.44, "Ta": 1.81}, "method": "Learned potentials made this structure. NEP89 quenched the two films, and PET-MAD relaxed them, and then, with every mass set to 25 u, melted the middle of the stack at 5000 K, held it at 3200 K for 4.5 ps, cooled it to 1400 K in 9 ps and then to 100 K, and relaxed it. r²SCAN at 500 eV (PAW, Γ point, dipole correction) then relaxed it for up to 12 steps, towards 0.12 eV/Å. Atoms tagged 0 stayed where the potentials put them, and those tagged 2 moved as one body. The undoped stacks' and crystalline oxides' values were calculated beforehand in the DFT code, with the same PAW files. A threshold shift is the vacuum step of a blank, which is the same stack with a layer of HfO₂, less this stack's.", "check_against_measurements": "This method missed its check: for six elements, differences between mean shifts were 0.32 V off, where 0.25 was allowed and predicting no change gives 0.44. That supports a large change's direction, and not its size. The other quantities are unchecked. No measured shift was compared for Be.", "limits": "There is no silicon channel, gate metal or fixed charge, and the layer was put at the interface by hand. The potentials have no explicit long-range electrostatics. PET-MAD's energies favour large dipoles more than r²SCAN's do, so it probably exaggerates differences between layers. The slab's free faces can set its gap. The melt's height is fixed by an assumed volume for each oxide, which the added thickness mostly repeats.", "note": "This is one small glass. Its step scatters from glass to glass by 0.6 to 1.2 V, depending on the layer, so only the mean of many is a prediction. A state's shares are as the DFT code divides it among the atoms, and another division would give other shares.", "zero_of_the_shifts": "The blank only adds HfO₂ to HfO₂, which should shift nothing, yet its vacuum step lies 0.26 ± 0.05 V from that of the stack with no layer, for an unknown cause. So the zero of these shifts is unsure by about that much, and those from the blank were mostly more negative than the measured ones.", "threshold_shift_of_all_cells_V": {"mean": 0.172, "standard_error": 0.075, "cells": 128, "mean_from_the_stack_with_no_layer": 0.437}, "r2SCAN": {"vacuum_step_hafnia_less_silica_eV": -2.566, "slab_gap_eV": 3.651, "highest_filled_state_shares": {"Si": 0.03, "O": 0.94, "Hf": 0.0, "Ta": 0.0, "Be": 0.03}, "lowest_empty_state_shares": {"Si": 0.0, "O": 0.34, "Hf": 0.07, "Ta": 0.58, "Be": 0.01}, "threshold_shift_V": 1.093, "largest_force_left_eV_per_angstrom": 0.097, "dopants": {"Be": {"effective_coordination_number": 3.21, "oxygen_bond_angstrom": 1.573, "share_of_its_oxygens_on_Si": 0.33, "share_of_its_oxygens_on_Hf": 0.47}, "Ta": {"effective_coordination_number": 6.16, "oxygen_bond_angstrom": 2.013, "share_of_its_oxygens_on_Si": 0.15, "share_of_its_oxygens_on_Hf": 0.62}}, "Si_O_Si_bridges": 43, "oxygens_on_one_Si": 10, "O_O_bonds": 0}, "structure_from_the_learned_potentials": {"cell_angstrom": [10.5, 10.5, 28.0], "elements": "Si Si O O O O O Si O O Si O O O Si O O O Si O O Si Si O O O O Si O O O O Si O Si O Si O Si O O O O O Si O Si Si Si O O Si Si O O O O O O Si O O O O O Si O Si Si O Si O O O O Hf O Hf Hf Hf O O O O O O Hf Hf Hf O O O Hf Hf Hf O O O O O Hf O O O O Hf Hf O O Hf O Hf O O O Hf Hf O O O Hf Hf O O Hf O Hf Hf O Hf O Hf O O O O O O O O O O O O Ta Be Be O Be Be O O Be O Be O O Ta O O O O O", "tags": "0001110101000000110010010001101100011110110111111000000001011011000101102221221221121121121221121121222211112222121212121211112221221111111122221111111111111111111", "positions_angstrom": [[7.484, 8.54, 6.116], [7.099, 0.85, 6.104], [1.597, 6.34, 5.773], [1.176, 9.446, 12.24], [4.805, 4.244, 11.705], [3.87, 8.876, 13.878], [4.735, 9.194, 8.782], [2.099, 10.238, 11.181], [6.748, 2.186, 5.238], [8.315, 10.094, 11.727], [2.865, 2.581, 6.24], [6.34, 3.605, 7.348], [8.898, 7.745, 6.162], [1.711, 3.65, 5.804], [1.023, 4.974, 6.415], [5.766, 0.5, 7.004], [4.366, 6.638, 10.673], [7.985, 4.112, 12.595], [5.43, 6.338, 5.879], [4.28, 2.982, 5.6], [5.889, 9.947, 12.702], [6.027, 9.98, 8.254], [9.657, 0.68, 7.934], [9.862, 2.908, 11.196], [5.428, 6.012, 7.494], [2.886, 7.628, 7.73], [1.308, 4.886, 8.017], [4.796, 5.118, 10.365], [0.625, 7.332, 10.622], [9.919, 5.189, 6.223], [6.868, 10.322, 9.618], [10.405, 4.866, 12.937], [6.574, 5.019, 8.131], [10.076, 2.051, 8.729], [5.82, 3.424, 5.807], [1.609, 3.307, 9.987], [7.364, 0.056, 12.994], [2.329, 7.101, 12.644], [0.952, 7.857, 12.109], [6.456, 7.503, 5.449], [3.443, 0.221, 11.93], [9.33, 5.461, 10.516], [7.07, 8.876, 7.664], [3.906, 5.518, 15.672], [7.254, 3.15, 13.712], [6.298, 4.936, 9.696], [9.388, 4.362, 11.766], [4.385, 10.284, 13.194], [8.257, 9.606, 10.165], [3.097, 2.569, 7.84], [2.08, 8.963, 5.644], [1.762, 10.338, 6.474], [2.645, 7.499, 6.125], [8.332, 1.097, 7.124], [2.472, 10.2, 7.918], [7.482, 9.965, 5.304], [10.321, 6.966, 8.174], [2.543, 9.071, 10.133], [4.007, 6.961, 5.436], [9.791, 6.906, 9.818], [1.153, 0.901, 10.595], [2.395, 1.121, 5.72], [9.422, 10.134, 9.145], [3.743, 4.595, 9.248], [0.201, 0.15, 6.804], [9.241, 6.435, 7.052], [7.943, 5.784, 7.744], [0.398, 2.259, 10.135], [3.154, 8.936, 8.652], [8.566, 7.982, 10.104], [2.438, 3.861, 8.736], [5.884, 4.93, 5.151], [5.643, 4.215, 20.832], [5.645, 7.715, 20.826], [8.171, 0.722, 21.026], [0.115, 7.731, 18.802], [8.168, 7.72, 21.023], [4.386, 0.715, 22.409], [5.702, 0.583, 18.647], [9.636, 4.218, 22.421], [2.916, 7.712, 21.016], [10.16, 7.615, 13.052], [4.553, 6.278, 13.317], [0.396, 0.728, 20.828], [9.009, 4.085, 17.307], [1.536, 6.81, 15.152], [4.388, 4.213, 22.415], [7.943, 5.799, 17.012], [8.434, 9.466, 16.279], [5.676, 2.467, 22.789], [1.491, 5.87, 19.179], [0.392, 4.215, 20.838], [9.637, 7.718, 22.41], [2.829, 5.954, 17.409], [0.104, 4.19, 18.656], [3.237, 2.461, 22.844], [1.556, 7.733, 17.437], [6.231, 4.622, 16.841], [0.428, 9.47, 22.772], [3.701, 7.9, 16.378], [1.805, 9.466, 21.305], [0.394, 7.714, 20.828], [2.92, 0.718, 21.019], [3.238, 9.463, 22.83], [9.509, 6.171, 18.394], [0.04, 0.63, 18.745], [5.505, 4.395, 18.716], [4.354, 0.955, 14.258], [8.487, 5.973, 22.843], [9.64, 0.719, 22.413], [5.647, 0.725, 20.83], [1.801, 2.465, 21.318], [3.648, 4.003, 18.202], [5.676, 9.466, 22.777], [3.882, 1.12, 17.861], [7.053, 5.968, 21.315], [10.201, 6.212, 14.34], [8.168, 4.218, 21.035], [8.474, 5.883, 15.166], [3.238, 5.968, 22.841], [5.877, 7.794, 18.665], [7.055, 9.47, 21.313], [9.438, 2.262, 18.791], [7.002, 0.546, 17.115], [8.257, 2.2, 16.957], [1.525, 2.584, 19.113], [4.385, 7.713, 22.405], [1.8, 5.962, 21.317], [8.489, 9.469, 22.841], [2.771, 9.526, 17.489], [0.427, 5.97, 22.789], [7.052, 2.469, 21.32], [1.6, 9.502, 19.208], [9.53, 9.39, 18.432], [6.864, 9.489, 19.289], [1.501, 0.798, 17.403], [4.409, 6.338, 18.565], [4.53, 9.288, 18.452], [7.194, 7.829, 17.086], [9.868, 8.124, 15.944], [8.489, 2.468, 22.849], [5.676, 5.967, 22.781], [0.428, 2.465, 22.792], [2.917, 4.214, 21.032], [2.644, 2.566, 17.26], [3.533, 1.969, 14.909], [0.925, 8.216, 15.915], [7.168, 1.676, 13.026], [5.118, 4.819, 13.034], [1.23, 0.585, 15.834], [5.855, 3.984, 14.144], [1.413, 4.227, 17.073], [3.747, 6.768, 12.003], [1.638, 9.605, 15.693], [5.046, 4.269, 15.615], [7.981, 2.852, 15.134], [7.923, 9.968, 14.438], [3.411, 7.188, 14.588], [2.039, 1.872, 15.421], [4.077, 3.008, 15.938], [9.596, 0.733, 16.551], [6.879, 5.935, 19.135], [6.476, 2.535, 18.951]]}, "structure_after_r2SCAN": {"cell_angstrom": [10.5, 10.5, 28.0], "elements": "Si Si O O O O O Si O O Si O O O Si O O O Si O O Si Si O O O O Si O O O O Si O Si O Si O Si O O O O O Si O Si Si Si O O Si Si O O O O O O Si O O O O O Si O Si Si O Si O O O O Hf O Hf Hf Hf O O O O O O Hf Hf Hf O O O Hf Hf Hf O O O O O Hf O O O O Hf Hf O O Hf O Hf O O O Hf Hf O O O Hf Hf O O Hf O Hf Hf O Hf O Hf O O O O O O O O O O O O Ta Be Be O Be Be O O Be O Be O O Ta O O O O O", "tags": "0001110101000000110010010001101100011110110111111000000001011011000101102221221221121121121221121121222211112222121212121211112221221111111122221111111111111111111", "positions_angstrom": [[7.484, 8.54, 6.116], [7.099, 0.85, 6.104], [1.597, 6.34, 5.773], [1.221, 9.49, 12.255], [4.669, 4.36, 11.637], [3.979, 8.998, 13.699], [4.735, 9.194, 8.782], [2.113, 10.27, 11.15], [6.748, 2.186, 5.238], [8.43, 10.153, 11.65], [2.865, 2.581, 6.24], [6.34, 3.605, 7.348], [8.898, 7.745, 6.162], [1.711, 3.65, 5.804], [1.023, 4.974, 6.415], [5.766, 0.5, 7.004], [4.359, 6.733, 10.546], [7.984, 4.218, 12.467], [5.43, 6.338, 5.879], [4.28, 2.982, 5.6], [5.975, 10.023, 12.474], [6.027, 9.98, 8.254], [9.657, 0.68, 7.934], [9.846, 2.896, 11.16], [5.428, 6.012, 7.494], [2.886, 7.628, 7.73], [1.308, 4.886, 8.017], [4.753, 5.195, 10.274], [0.576, 7.39, 10.658], [9.919, 5.189, 6.223], [6.891, 10.337, 9.599], [10.465, 4.814, 12.828], [6.574, 5.019, 8.131], [10.076, 2.051, 8.729], [5.82, 3.424, 5.807], [1.622, 3.306, 9.984], [7.422, 0.159, 12.837], [2.392, 7.154, 12.598], [0.988, 7.905, 12.118], [6.456, 7.503, 5.449], [3.465, 0.328, 11.832], [9.365, 5.466, 10.439], [7.07, 8.876, 7.664], [3.959, 5.678, 15.488], [7.237, 3.236, 13.545], [6.28, 4.956, 9.694], [9.4, 4.372, 11.663], [4.5, 10.388, 13.015], [8.275, 9.606, 10.116], [3.097, 2.569, 7.84], [2.08, 8.963, 5.644], [1.762, 10.338, 6.474], [2.645, 7.499, 6.125], [8.332, 1.097, 7.124], [2.472, 10.2, 7.918], [7.482, 9.965, 5.304], [10.321, 6.966, 8.174], [2.541, 9.072, 10.138], [4.007, 6.961, 5.436], [9.788, 6.935, 9.791], [1.132, 0.9, 10.58], [2.395, 1.121, 5.72], [9.45, 10.095, 9.102], [3.725, 4.644, 9.166], [0.201, 0.15, 6.804], [9.241, 6.435, 7.052], [7.943, 5.784, 7.744], [0.405, 2.265, 10.114], [3.154, 8.936, 8.652], [8.541, 7.977, 10.083], [2.433, 3.858, 8.715], [5.884, 4.93, 5.151], [5.489, 4.452, 20.469], [5.491, 7.953, 20.463], [8.017, 0.959, 20.664], [-0.088, 8.081, 18.364], [8.014, 7.957, 20.66], [4.232, 0.952, 22.047], [5.504, 0.781, 18.344], [9.482, 4.455, 22.058], [2.762, 7.949, 20.654], [10.314, 7.587, 13.185], [4.677, 6.459, 13.189], [0.242, 0.965, 20.465], [8.968, 4.332, 16.966], [1.607, 6.906, 15.155], [4.234, 4.45, 22.052], [7.876, 6.046, 16.801], [8.257, 9.748, 16.203], [5.522, 2.704, 22.426], [1.391, 5.987, 18.813], [0.238, 4.453, 20.476], [9.482, 7.956, 22.047], [2.67, 6.123, 17.142], [-0.012, 4.409, 18.329], [3.083, 2.698, 22.481], [1.618, 7.981, 17.299], [6.237, 4.713, 16.593], [0.274, 9.707, 22.41], [3.835, 8.1, 16.238], [1.651, 9.703, 20.942], [0.24, 7.951, 20.465], [2.766, 0.956, 20.656], [3.084, 9.7, 22.468], [9.393, 6.387, 18.186], [-0.103, 0.957, 18.364], [5.333, 4.631, 18.401], [4.57, 1.046, 14.096], [8.333, 6.211, 22.48], [9.486, 0.957, 22.05], [5.493, 0.963, 20.467], [1.647, 2.703, 20.955], [3.506, 4.128, 17.871], [5.522, 9.704, 22.414], [3.698, 1.275, 17.497], [6.898, 6.205, 20.952], [10.354, 6.045, 14.3], [8.014, 4.456, 20.672], [8.576, 6.175, 15.001], [3.084, 6.206, 22.478], [5.622, 8.011, 18.278], [6.901, 9.707, 20.95], [9.272, 2.605, 18.615], [6.744, 0.741, 16.8], [7.958, 2.521, 16.88], [1.382, 2.753, 18.705], [4.231, 7.95, 22.042], [1.646, 6.2, 20.954], [8.335, 9.706, 22.478], [2.684, 9.798, 17.236], [0.273, 6.207, 22.426], [6.898, 2.707, 20.957], [1.405, 9.864, 18.839], [9.301, 9.725, 18.388], [6.671, 9.683, 18.916], [1.31, 1.046, 16.873], [4.248, 6.458, 18.342], [4.288, 9.532, 18.379], [7.054, 8.036, 16.795], [9.9, 8.442, 16.205], [8.335, 2.705, 22.486], [5.522, 6.204, 22.419], [0.274, 2.702, 22.429], [2.763, 4.452, 20.669], [2.518, 2.76, 16.819], [3.687, 2.102, 14.592], [0.924, 8.378, 15.765], [7.198, 1.775, 12.833], [5.135, 4.973, 12.894], [1.429, 0.688, 15.325], [5.858, 4.102, 13.956], [1.291, 4.395, 16.626], [3.809, 6.882, 11.897], [1.698, 9.686, 15.341], [5.06, 4.416, 15.385], [7.928, 2.972, 14.973], [7.941, 10.111, 14.303], [3.503, 7.341, 14.454], [2.16, 1.982, 14.919], [4.07, 3.174, 15.644], [9.272, 1.022, 16.548], [6.722, 6.184, 18.786], [6.382, 2.738, 18.607]]}, "run_times": ["melt and quench of 2 cells with the learned potential PET-MAD, 64 runs (163 atoms): 3,108 to 7,064 s each on 4 vCPUs (AMD EPYC).", "r²SCAN relaxation, 128 runs (163 atoms): 104 to 1,560 s each on 16 vCPUs (AMD EPYC, Intel Xeon).", "HSE06 single point, 4 runs (163 atoms): 369 to 661 s each on 16 vCPUs (AMD EPYC, Intel Xeon)."]}